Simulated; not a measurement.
{"formula": "BaSi(PO4)2", "space_group": "C2/m", "property": "band gap", "method": {"name": "HSE06, without phonons or spin–orbit coupling, but for the values that name the coupling", "program": "dft"}, "notes": ["Coordinates of k are in the reciprocal axes of the conventional cell."], "structure": {"cell": {"a": 7.902, "b": 4.974, "c": 7.659, "beta": 94.73}, "sites": [["Ba", "2a", 0, 0, 0], ["Si", "2c", 0, 0, 0.5], ["P", "4i", 0.3658, 0, 0.6909], ["O", "4i", 0.2171, 0, 0.5524], ["O", "4i", 0.3203, 0, 0.8793], ["O", "8j", 0.0233, 0.2478, 0.3348]], "relaxed_in": "r²SCAN", "starting_structure": "a calculated one from the Open Quantum Materials Database"}, "values": {"band_gap_eV": 7.4, "gap_type": "indirect", "valence_top_at": "zone-boundary point k = (0, 0, 0.5)", "conduction_bottom_at": "Γ", "least_direct_gap_eV": 7.46, "least_direct_gap_at": "Γ", "band_gap_with_spin_orbit_eV": 7.4}, "ground_state": {"method": "r²SCAN", "program": "dft", "energy_above_hull_meV_per_atom": 0, "band_gap_eV": 6.22, "magnetic_order": "none"}, "notes_on_the_results": {"notes": ["Spin–orbit coupling doesn't change the gap in r²SCAN on this structure, and so is taken not to change HSE06's."], "on_the_method": {"known_error": "In our tests on 19 crystals other than halides to which it gave over 6 eV, HSE06 missed the measured gap, mostly an edge of absorption, by 0.65 eV on average, and was usually too narrow."}}, "run_times": {"this_property": ["HSE06 single point with band energies (12 atoms, 36 k-points, bands at 2 k-points): 22 s on 16 vCPUs (AMD EPYC).", "r²SCAN+SOC single point with band energies (12 atoms, 64 k-points, with a search for the band edges): 2.5 min on 16 vCPUs (Intel Xeon).", "Together these used 46 vCPU-minutes.", "Of these, the runs added for a study of the band edges with spin–orbit coupling used 40 vCPU-minutes."]}}